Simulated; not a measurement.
{"fragment": "Ir(EtCp)(cod)", "formula": "IrC15H21", "abbreviations": {"EtCp": "ethylcyclopentadienyl, C7H9", "cod": "1,5-cyclooctadiene, C8H12"}, "face": "Ir(211)", "about": "Part of a network of reactions for the thermal atomic layer deposition of Ir on itself. The slab was cut from the crystal at rev-vdW-DF2's lattice (a = 3.859 Å), and is 8.5 Å thick, with its lowest 50% of atoms held. It has (111) terraces three atoms wide, between (100) steps. In rev-vdW-DF2's tests of this slab with Cl, CO and an adatom, a finer k-mesh than the energies' moved an energy of adsorption by up to 0.008 eV (0.4%), a wider cell (where the site was the same) by 0.009 eV (0.5%), and more held layers by 0.02 eV (1.2%), where the percentages are of those energies' mean size.", "method": "Plane-wave PAW DFT. rev-vdW-DF2 made the structures and vibrations, from starts that learned potentials proposed, and r²SCAN+rVV10, optB88-vdW and RPBE are single points on those structures. optB88-vdW is close kin to rev-vdW-DF2, so their agreement shows little, and RPBE has no dispersion, so it binds large fragments too weakly. A star marks what is adsorbed. Each fragment is alone in its cell on a clean face, where a film that grows is crowded and rough. Energies are electronic, with no zero-point energy unless they say so. The slab is Ir120, with its lowest 60 atoms held, in a cell of 1.82 nm² by 30 Å, with a dipole correction. Its k-mesh is 2×2 shifted for structures and 2×2 shifted for energies, which are extrapolated from a Gaussian smearing of 0.2 eV. Each energy had a search for lower electronic states. rev-vdW-DF2's also tested for a magnet, and the other methods have spin only where it found one. Free molecules and solids were relaxed in rev-vdW-DF2 too, in cells and meshes of their own, and each method has one cutoff for them and the slab. Atoms count as bonded within 1.22 times the sum of their covalent radii plus 0.1 Å, and hollows of different stacking aren't told apart. Wavenumbers are with the slab held still, so by the reduced mass the stretch of a bond to one of its atoms is too low, by up to about half where that atom is much the lighter.", "search": "The learned potential PET-MAD relaxed 64 starts, which were made by bringing the free molecule down onto the face, so a form that lies behind a barrier isn't among them. It then tried 32 changes to the lowest. Another learned potential relaxed 96 more starts. DFT relaxed 5 of the proposed structures. Its state came from none of those searches' starts, but from a second search or a saddle's descent.", "known_errors": ["Against 9 binding energies of H, O and small molecules on Ru, Rh and Ir, derived from measurements, the mean absolute error was 0.33 eV (29% of the mean size) in rev-vdW-DF2, 0.49 (43%) in r²SCAN+rVV10, 0.33 (29%) in optB88-vdW and 0.29 (25%) in RPBE. In rev-vdW-DF2, all of them were too strong. RPBE's error is mostly that of NH₃ and two alkanes, which it binds too weakly or not at all. In rev-vdW-DF2, 7 differences between them of over 0.2 eV (0.61 on average) were 25% off, and 100% had the right sign. So rev-vdW-DF2 missed our pass mark (0.2 eV and 25%, with differences under 50% off and 85% right in sign). Trends between faces are barely tested. No measured case had a halogen, a precursor or a large ligand, or was on Mo or a compound.", "In all 26 whole reactions that were checked against tabulated enthalpies (of metal halides, carbonyls and RuO₄), all four methods put the way from the gaseous precursor to the film too far uphill, by a mean 1.6 to 1.9 eV a molecule (47% to 57% of the mean size). Their spread doesn't show this error, and how it's shared among the steps is unknown.", "A random 75 early fragments were searched again, about three times as hard and from another seed. In rev-vdW-DF2 that found a state over 0.1 eV lower (3% of a mean formation energy) in 6 of them, by at most 0.8 eV. The larger ones among them had had about 50 to 65 starts on PET-MAD, where later ones have 112."], "first_starts_that_became_something_else_on_PET-MAD": {"Ir(cyclo[C(CH2CH3)CHCCHCH])(cod)* + H*": 1}, "adsorption_energy_eV": {"reaction": "Ir(EtCp)(cod)(g) → Ir(EtCp)(cod)*", "rev-vdW-DF2": -4.35, "r²SCAN+rVV10": -5.14, "optB88-vdW": -4.16, "RPBE": -0.61, "range": "4.53 eV, 127% of their mean size (0.98 eV without RPBE)", "signs": "agree"}, "formation_energy_eV": {"reaction": "Ir(solid) + 15 CH4(g) → Ir(EtCp)(cod)* + 19.5 H2(g)", "rev-vdW-DF2": 11.04, "r²SCAN+rVV10": 12.13, "optB88-vdW": 11.21, "RPBE": 17.07, "range": "6.03 eV, 47% of their mean size (1.09 eV without RPBE)", "signs": "agree"}, "desorption": {"about": "Whole, by detailed balance with an ideal gas, assuming that every collision sticks with no barrier, on 15 sites a nm². It may react sooner. The adsorbate's atoms vibrate harmonically on a rigid slab, with imaginary modes and those under 50 cm⁻¹ raised to that, which understates the entropy of what is loosely bound.", "°C": [200, 300, 400], "rev-vdW-DF2_zero_point_change_on_adsorbing_eV": -0.12, "free_energy_of_adsorption_at_10_Pa_eV": {"rev-vdW-DF2": [-2.82, -2.48, -2.15], "r²SCAN+rVV10": [-3.62, -3.28, -2.94], "optB88-vdW": [-2.63, -2.29, -1.96]}, "log10_rate_constant_per_s": {"rev-vdW-DF2": [-26.5, -18.3, -12.5], "r²SCAN+rVV10": [-34.9, -25.3, -18.5], "optB88-vdW": [-24.4, -16.6, -11.1], "range": [10.5, 8.7, 7.4]}, "unbound_at_this_structure_or_too_weakly_bound_for_a_rate_in": ["RPBE"]}, "in_rev-vdW-DF2": {"bonded": "Ir to 5 Ir; C to 1 Ir (×5)", "bonds_to_the_slab_Å": {"Ir1–Ir(s)": [2.69, 2.72, 2.74, 2.76, 2.84], "C9–Ir(s)": [2.07], "C10–Ir(s)": [2.2], "C12–Ir(s)": [2.16], "C16–Ir(s)": [2.22], "C30–Ir(s)": [2.14]}, "own_bonds_Å": {"C2–C6": 1.52, "C6–C9": 1.53, "C9–C10": 1.51, "C10–C12": 1.51, "Ir1–C14": 2.15, "C12–C14": 1.53, "C9–C16": 1.5, "C14–C16": 1.51, "Ir1–C18": 2.21, "Ir1–C20": 2.21, "C18–C20": 1.42, "C20–C22": 1.52, "C22–C25": 1.54, "Ir1–C28": 2.22, "C25–C28": 1.53, "C28–C30": 1.49, "C30–C32": 1.52, "C18–C35": 1.51, "C32–C35": 1.54}, "bader_charge_e": -0.16, "bader_charges_e": {"Ir1": 0.31, "C2": -0.0, "C6": 0.06, "C9": -0.1, "C10": -0.09, "C12": -0.09, "C14": -0.08, "C16": -0.1, "C18": -0.1, "C20": -0.07, "C22": 0.05, "C25": 0.04, "C28": -0.09, "C30": -0.1, "C32": 0.04, "C35": 0.03}, "work_function_eV": {"clean": 5.53, "with_it": 4.38}, "d_band_centre_of_the_bonded_atoms_when_clean_eV": -2.12, "largest_move_of_a_slab_atom_Å": 0.16, "wavenumbers_cm-1": "70 83 96 104 111 126 131 140 163 179 190 196 226 237 262 285 288 326 339 363 370 412 420 426 461 486 528 564 580 618 633 684 701 722 758 770 773 789 812 839 840 850 858 896 908 927 932 942 954 965 972 986 993 1002 1003 1017 1041 1046 1058 1078 1085 1113 1147 1156 1169 1177 1179 1196 1214 1222 1227 1235 1255 1277 1287 1289 1295 1309 1315 1322 1328 1346 1392 1396 1410 1413 1431 1442 1451 1454 2518 2695 2816 2852 2868 2881 2899 2900 2906 2912 2923 2929 2947 2948 2956 2960 2963 2978 3002 3005 3020", "poses_and_their_eV_above_it_on_the_structures_mesh": [["Ir to 5 Ir; C to 1 Ir (×5)", 0.0], ["Ir to 3 Ir; H to 1 Ir; C to 1 Ir (×4)", 0.25], ["Ir to 3 Ir; C to 1 Ir (×4)", 0.43], ["C to 1 Ir (×4)", 2.17], ["C to 1 Ir (×3)", 2.18]], "structure_Å": "Ir1 0.00 0.00 0.98; C2 -0.01 -6.53 2.62; H3 -0.84 -7.03 2.02; H4 0.96 -6.70 2.14; H5 -0.03 -7.08 3.57; C6 -0.33 -5.05 2.81; H7 0.33 -4.65 3.60; H8 -1.36 -4.94 3.18; C9 -0.16 -4.16 1.58; C10 1.22 -4.06 0.97; H11 1.89 -4.90 1.23; C12 1.79 -2.69 1.25; H13 2.66 -2.72 1.94; C14 0.65 -1.87 1.84; H15 0.90 -1.61 2.88; C16 -0.58 -2.73 1.77; H17 -1.30 -2.62 2.60; C18 0.49 1.94 1.92; H19 1.25 2.42 1.25; C20 1.04 0.90 2.71; H21 2.10 0.68 2.56; C22 0.46 0.59 4.07; H23 0.38 1.54 4.63; H24 1.16 -0.03 4.65; C25 -0.90 -0.11 3.97; H26 -0.78 -1.17 4.22; H27 -1.62 0.29 4.72; C28 -1.54 -0.03 2.58; H29 -2.16 -0.93 2.43; C30 -2.40 1.14 2.22; H31 -3.46 0.96 2.47; C32 -1.93 2.46 2.79; H33 -2.68 3.25 2.56; H34 -1.94 2.37 3.89; C35 -0.56 2.94 2.29; H36 -0.72 3.57 1.40; H37 -0.11 3.62 3.05; Ir(s) -0.16 1.31 -1.37; Ir(s) 0.39 -1.36 -1.36; Ir(s) 2.29 0.38 -0.65; Ir(s) -1.78 -1.91 0.09; Ir(s) -2.41 0.90 0.09; Ir(s) -1.40 -4.57 -0.02; Ir(s) 0.96 -4.09 -1.21; Ir(s) 2.81 -2.27 -0.60"}, "notes_on_the_results": {"doubts": ["It has a ring that lies on the slab, and holds its Ir by only one carbon, so it's well on the way to splitting."]}, "run_times": ["a search for a fragment's poses with the learned potential PET-MAD (157 atoms): 911 s on 16 vCPUs (AMD EPYC).", "relaxations with a learned potential, and not DFT (157 atoms): 26 s on one shared H100.", "rev-vdW-DF2 relaxation of a slab, 6 runs (120 to 157 atoms): 117 to 3,048 s each on 16 vCPUs (AMD EPYC, Intel Xeon).", "rev-vdW-DF2 single point on a slab, with a search for lower electronic states, 3 runs (120 to 157 atoms): 68 to 645 s each on 16 vCPUs (AMD EPYC).", "r²SCAN+rVV10 single point on a slab, with a search for lower electronic states, 2 runs (120 to 157 atoms): 256 to 325 s each on 16 vCPUs (AMD EPYC).", "optB88-vdW single point on a slab, with a search for lower electronic states, 2 runs (120 to 157 atoms): 85 to 172 s each on 16 vCPUs (AMD EPYC, Intel Xeon).", "RPBE single point on a slab, with a search for lower electronic states, 2 runs (120 to 157 atoms): 68 to 105 s each on 16 vCPUs (AMD EPYC).", "rev-vdW-DF2 force constants of an adsorbate by finite differences in the DFT code, 7 runs (157 atoms): 1,332 to 5,964 s each on 16 vCPUs (AMD EPYC, Intel Xeon)."]}